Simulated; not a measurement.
{"formula": "LaZrO2N", "space_group": "Pnma", "property": "phonon spectrum", "method": {"name": "harmonic phonons by finite displacements in r²SCAN", "program": "The DFT code for the forces and phonopy 4.13 for the interpolation, with our own scripts for the force constants and sums", "known_error": "In our tests of r²SCAN on insulators without moments, the highest optical frequency at Γ, without any longitudinal shift, was typically 1.3% from the measured one (91 crystals) and the entropy at 298 K 1.2% (62), with nine in ten within about 6 and 4%, but one soft polar mode was 30% too low."}, "notes": ["The force constants are from frozen waves at 8 distinct wavevectors, on a superlattice that is at least 11 Å across.", "The LO–TO splitting is from Born charges and ε∞ found by perturbation theory with r²SCAN.", "The sums over the modes are given whether or not the crystal survives to each temperature, and leave out anharmonicity and thermal expansion.", "An instability between the calculated wavevectors could be missed, as could a weak one to a uniform strain.", "The Debye temperature is that of a Debye spectrum with the same mean frequency, and can lie far from the usual one, which rests on the sound waves.", "The dispersion's lines are in the reciprocal axes of the conventional cell, and run from Γ up to the wave that doubles the primitive cell. A point with * is interpolated, which is least sure for the lowest branches, and can make a real mode imaginary. At ζ = 0 the longitudinal modes have their shift for that direction.", "Wavevectors q are in the reciprocal axes of the conventional cell.", "The remaining notes are on the crystal's structure and ground state.", "The gap in r²SCAN is typically 20 to 30% too narrow, by our tests."], "structure": {"cell": {"a": 5.777, "b": 8.49, "c": 5.742}, "sites": [["La", "4c", 0.0314, 0.25, 0.4888], ["Zr", "4a", 0, 0, 0], ["O", "8d", 0.1828, 0.5325, 0.3174], ["N", "4c", 0.4743, 0.25, 0.4267]], "relaxed_in": "r²SCAN", "starting_structure": "a calculated one from the Materials Project"}, "values": {"has_imaginary_modes": false, "highest_frequency_cm-1": 765, "optical_frequencies_at_gamma_cm-1": [70, 79, 91, 107, 110, 123, 124, 126, 126, 129, 129, 132, 138, 151, 160, 178, 186, 187, 190, 197, 201, 216, 221, 235, 243, 245, 272, 281, 285, 287, 300, 304, 306, 310, 334, 341, 347, 353, 373, 413, 428, 429, 438, 449, 458, 472, 472, 478, 498, 498, 507, 521, 529, 531, 698, 744, 765], "frequencies_at_zone_boundary_cm-1": {"q = (1/2, 0, 1/2)": [53, 53, 63, 63, 84, 84, 93, 93, 112, 112, 130, 130, 144, 144, 150, 150, 159, 159, 188, 188, 206, 206, 206, 206, 237, 237, 246, 246, 253, 253, 273, 273, 302, 302, 335, 335, 344, 344, 362, 362, 370, 370, 372, 372, 446, 446, 475, 475, 490, 490, 513, 513, 513, 513, 530, 530, 663, 663, 754, 754], "q = (0, 1/2, 1/2)": [62, 62, 76, 76, 90, 90, 94, 94, 99, 99, 106, 106, 135, 135, 176, 176, 194, 194, 198, 198, 204, 204, 215, 215, 226, 226, 246, 246, 260, 260, 270, 270, 298, 298, 307, 307, 337, 337, 344, 344, 376, 376, 402, 402, 488, 488, 489, 489, 493, 493, 510, 510, 511, 511, 519, 519, 720, 720, 721, 721], "q = (1/2, 1/2, 0)": [62, 62, 62, 62, 96, 96, 96, 96, 103, 103, 103, 103, 163, 163, 163, 163, 197, 197, 197, 197, 217, 217, 217, 217, 248, 248, 248, 248, 261, 261, 261, 261, 294, 294, 294, 294, 362, 362, 362, 362, 378, 378, 378, 378, 481, 481, 481, 481, 501, 501, 501, 501, 512, 512, 512, 512, 719, 719, 719, 719], "q = (0, 1/2, 0)": [67, 67, 72, 72, 95, 95, 97, 97, 114, 114, 119, 119, 133, 133, 142, 142, 175, 175, 183, 183, 211, 211, 216, 216, 233, 233, 239, 239, 264, 264, 290, 290, 291, 291, 310, 310, 323, 323, 326, 326, 409, 409, 420, 420, 453, 453, 465, 465, 482, 482, 486, 486, 508, 508, 526, 526, 728, 728, 733, 733], "q = (1/2, 0, 0)": [69, 69, 74, 74, 91, 91, 94, 94, 102, 102, 115, 115, 148, 148, 169, 169, 181, 181, 190, 190, 204, 204, 214, 214, 234, 234, 245, 245, 272, 272, 281, 281, 303, 303, 320, 320, 327, 327, 351, 351, 365, 365, 400, 400, 470, 470, 486, 486, 494, 494, 496, 496, 509, 509, 512, 512, 666, 666, 755, 755], "q = (0, 0, 1/2)": [70, 70, 75, 75, 92, 92, 96, 96, 97, 97, 123, 123, 141, 141, 144, 144, 178, 178, 195, 195, 198, 198, 217, 217, 218, 218, 235, 235, 282, 282, 289, 289, 293, 293, 296, 296, 324, 324, 352, 352, 372, 372, 400, 400, 483, 483, 490, 490, 492, 492, 496, 496, 512, 512, 520, 520, 669, 669, 755, 755], "q = (1/2, 1/2, 1/2)": [70, 70, 70, 70, 91, 91, 91, 91, 104, 104, 104, 104, 150, 150, 150, 150, 186, 186, 186, 186, 213, 213, 213, 213, 246, 246, 246, 246, 278, 278, 278, 278, 304, 304, 304, 304, 352, 352, 352, 352, 371, 371, 371, 371, 464, 464, 464, 464, 512, 512, 512, 512, 524, 524, 524, 524, 714, 714, 714, 714]}, "dispersion_cm-1": {"(ζ, 0, 0)": {"ζ = 0": [0, 0, 0, 70, 88, 91, 107, 110, 123, 124, 126, 126, 129, 132, 138, 151, 159, 160, 178, 186, 187, 190, 197, 201, 221, 235, 243, 245, 272, 278, 281, 285, 300, 304, 306, 310, 334, 341, 347, 353, 371, 413, 425, 428, 429, 438, 449, 458, 472, 472, 497, 498, 507, 521, 529, 531, 631, 698, 744, 765], "ζ = 1/4*": [48, 57, 62, 67, 89, 95, 107, 109, 110, 112, 112, 124, 139, 147, 147, 150, 160, 169, 182, 182, 195, 199, 205, 213, 222, 250, 252, 260, 265, 277, 285, 291, 296, 305, 307, 311, 314, 333, 336, 360, 369, 395, 398, 419, 455, 458, 465, 476, 476, 481, 499, 501, 501, 513, 526, 527, 640, 689, 747, 763], "ζ = 1/2": [69, 69, 74, 74, 91, 91, 94, 94, 102, 102, 115, 115, 148, 148, 169, 169, 181, 181, 190, 190, 204, 204, 214, 214, 234, 234, 245, 245, 272, 272, 281, 281, 303, 303, 320, 320, 327, 327, 351, 351, 365, 365, 400, 400, 470, 470, 486, 486, 494, 494, 496, 496, 509, 509, 512, 512, 666, 666, 755, 755]}, "(0, ζ, 0)": {"ζ = 0": [0, 0, 0, 70, 79, 91, 107, 110, 124, 126, 126, 129, 129, 132, 134, 138, 151, 160, 178, 187, 190, 197, 201, 216, 221, 235, 239, 243, 272, 281, 285, 286, 287, 304, 306, 310, 334, 341, 347, 353, 373, 413, 428, 429, 433, 438, 449, 459, 472, 472, 478, 498, 498, 521, 529, 531, 698, 710, 744, 765], "ζ = 1/4*": [39, 40, 66, 78, 84, 86, 96, 108, 113, 114, 122, 131, 131, 133, 140, 152, 163, 163, 185, 187, 189, 200, 207, 220, 227, 231, 239, 245, 269, 278, 287, 289, 289, 294, 304, 308, 330, 331, 336, 342, 388, 413, 426, 426, 437, 449, 465, 467, 470, 475, 480, 494, 495, 522, 524, 530, 707, 716, 740, 757], "ζ = 1/2": [67, 67, 72, 72, 95, 95, 97, 97, 114, 114, 119, 119, 133, 133, 142, 142, 175, 175, 183, 183, 211, 211, 216, 216, 233, 233, 239, 239, 264, 264, 290, 290, 291, 291, 310, 310, 323, 323, 326, 326, 409, 409, 420, 420, 453, 453, 465, 465, 482, 482, 486, 486, 508, 508, 526, 526, 728, 728, 733, 733]}, "(0, 0, ζ)": {"ζ = 0": [0, 0, 0, 79, 80, 91, 107, 110, 123, 124, 126, 126, 129, 132, 138, 150, 151, 160, 178, 186, 190, 197, 198, 201, 216, 221, 243, 245, 251, 272, 281, 287, 300, 304, 306, 310, 332, 341, 347, 353, 373, 413, 425, 429, 438, 449, 458, 470, 472, 472, 478, 498, 507, 521, 529, 531, 644, 698, 744, 765], "ζ = 1/4*": [47, 57, 72, 82, 84, 88, 95, 106, 111, 116, 118, 119, 136, 138, 139, 152, 155, 172, 174, 184, 190, 197, 202, 211, 236, 241, 245, 248, 249, 267, 284, 286, 291, 308, 311, 316, 328, 329, 332, 340, 369, 404, 405, 414, 464, 466, 470, 475, 484, 490, 494, 502, 506, 512, 525, 527, 650, 690, 747, 763], "ζ = 1/2": [70, 70, 75, 75, 92, 92, 96, 96, 97, 97, 123, 123, 141, 141, 144, 144, 178, 178, 195, 195, 198, 198, 217, 217, 218, 218, 235, 235, 282, 282, 289, 289, 293, 293, 296, 296, 324, 324, 352, 352, 372, 372, 400, 400, 483, 483, 490, 490, 492, 492, 496, 496, 512, 512, 520, 520, 669, 669, 755, 755]}}, "density_of_states": {"bin_width_cm-1": 40, "percent_of_modes": [0, 6, 12, 6, 10, 8, 8, 8, 7, 5, 2, 5, 12, 2, 0, 0, 1, 2, 3, 0]}, "mean_frequency_cm-1": 304, "mean_frequency_by_element_cm-1": {"La": 119, "Zr": 219, "O": 376, "N": 429}, "debye_temperature_of_the_mean_frequency_K": 583, "widest_gap_cm-1": 99, "branch_groups": [{"branches": 56, "range_cm-1": [0, 532], "kinetic_energy_percent": {"O": 39, "La": 21, "Zr": 21, "N": 18}}, {"branches": 4, "range_cm-1": [631, 765], "kinetic_energy_percent": {"O": 51, "N": 46}}], "zero_point_energy_meV_per_atom": 56.5, "vibrational_free_energy_meV_per_atom": {"50 K": 56, "100 K": 54, "200 K": 43, "298 K": 23, "600 K": -76, "1000 K": -264}, "vibrational_entropy_J_per_K_mol_atoms": {"50 K": 1.9, "100 K": 6.4, "200 K": 15.6, "298 K": 23.1, "600 K": 38.6, "1000 K": 50.9}, "isochoric_heat_capacity_J_per_K_mol_atoms": {"50 K": 3.9, "100 K": 9.6, "200 K": 16.9, "298 K": 20.3, "600 K": 23.6, "1000 K": 24.4}, "isochoric_specific_heat_at_298_K_J_per_g_K": 0.368, "mean_on_site_force_constant_N_per_m": {"La": 160, "Zr": 307, "O": 157, "N": 176}, "rms_displacement_along_one_axis_at_298_K_Å": {"La": 0.082, "Zr": 0.061, "O": 0.089, "N": 0.089}, "rms_displacement_along_one_axis_at_0_K_Å": {"La": 0.036, "Zr": 0.033, "O": 0.059, "N": 0.06}, "rms_displacement_by_axis_at_298_K_Å": {"La": {"a": 0.09, "b": 0.072, "c": 0.084}, "Zr": {"a": 0.06, "b": 0.066, "c": 0.059}, "O": {"a": 0.081, "b": 0.101, "c": 0.083}, "N": {"a": 0.106, "b": 0.06, "c": 0.094}}}, "ground_state": {"method": "r²SCAN", "program": "dft", "energy_above_hull_meV_per_atom": 19, "magnetic_order": "none"}, "notes_on_the_results": {"notes": ["The optical frequencies at Γ are without the shift of the longitudinal modes, which takes none above the highest.", "The zone's boundary is listed only where a wave doubles the cell. The softest mode there has 77% of its kinetic energy on La and 13% on Zr."]}, "run_times": {"this_property": ["r²SCAN single point (20 atoms, 128 k-points): 32 s on 4 vCPUs (AMD EPYC).", "r²SCAN single point, 80 runs: from 15 s (20 atoms, 128 k-points) to 48 s (40 atoms, 64 k-points) on 16 vCPUs (AMD EPYC), summing to 48 min.", "r²SCAN DFPT permittivity and Born charges with their ground state (20 atoms, 72 k-points, further k-points of its own for the field's response): 42 s on 16 vCPUs (AMD EPYC).", "phonopy, phonon spectrum and thermal properties from given force constants (20 atoms): 4 s on 4 vCPUs (Intel Xeon).", "phonopy, phonon density of states from given force constants (20 atoms): 2 s on 4 vCPUs (Intel Xeon).", "phonopy, phonon dispersion from given force constants (20 atoms): 2 s on 4 vCPUs (Intel Xeon).", "Together these used 13 vCPU-hours."]}}